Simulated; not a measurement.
{"formula": "K2EuSiSe5", "space_group": "P2_1/c", "property": "Bader charges", "method": {"name": "r²SCAN+rVV10, with Bader's analysis of the density", "program": "our DFT code", "known_error": "In our tests on over 100 crystals, our DFT code's and VASP's mean charges of an element differed by 0.01 e in the median, and by about 0.3 e at most, in perchlorates, where our DFT code's match a calculation with all the electrons."}, "notes": ["Sites are numbered by element in the order of the structure's list, and are given only where an element's atoms differ by 0.05 e or more.", "A Bader charge is not an oxidation state: in a salt it's usually smaller, and in an alloy it also counts how the atoms share the space.", "Our own script averages the atoms' charges, and gives any maximum of the density on a bond between two like atoms of a non-metal or metalloid to those atoms.", "The remaining notes are on the crystal's structure and ground state.", "r²SCAN can make the volume of a compound of divalent Eu 5% too small.", "r²SCAN puts europium's filled 4f states too high, so the real gap may be much wider than r²SCAN's.", "r²SCAN+rVV10 can choose the wrong magnetic order, or give one to a crystal that really has none."], "caution": "The crystal's structure or ground state is in some doubt; see the notes after the results.", "structure": {"cell": {"a": 11.621, "b": 9.776, "c": 8.822, "beta": 91.28}, "sites": [["K", "4e", 0.0535, 0.1985, 0.0364], ["K", "4e", 0.196, 0.5555, 0.8681], ["Eu", "4e", 0.4855, 0.2308, 0.1004], ["Si", "4e", 0.2525, 0.02, 0.792], ["Se", "4e", 0.0739, 0.5141, 0.1941], ["Se", "4e", 0.2466, 0.6293, 0.496], ["Se", "4e", 0.2868, 0.2406, 0.8531], ["Se", "4e", 0.3997, 0.5393, 0.1376], ["Se", "4e", 0.4151, 0.5629, 0.6652]], "relaxed_in": "r²SCAN+rVV10", "starting_structure": "a measured one from the Crystallography Open Database"}, "values": {"mean_charges_e": {"K": 0.81, "Eu": 1.49, "Si": 2.22, "Se": -1.07}, "charges_of_unlike_sites_e": {"Se1": -1.33, "Se2": -0.92, "Se3": -1.3, "Se4": -1.14, "Se5": -0.64}, "mean_basin_volumes_Å3": {"K": 22.0, "Eu": 20.4, "Si": 8.3, "Se": 35.6}}, "ground_state": {"method": "r²SCAN+rVV10", "program": "our DFT code", "energy_above_hull_meV_per_atom": 21, "magnetic_order": "ferromagnetic", "kind_of_order_is_decided_in_this_method": false}, "notes_on_the_results": {"notes": ["The remaining notes are on the crystal's structure and ground state.", "The magnetic order is undecided, since the lowest states are too close to rank with confidence."]}, "run_times": {"this_property": ["Our DFT code, r²SCAN+rVV10 single point with Bader charges (36 atoms, 54 k-points, spin-polarised): 2.8 min on 16 vCPUs (AMD EPYC)."]}}